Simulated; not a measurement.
{"formula": "MgZn2Br6", "space_group": "C2/c", "property": "electric field gradients and quadrupole couplings", "method": {"name": "r²SCAN+rVV10", "program": "dft", "known_error": "In our tests on 74 crystals, 83 quadrupole couplings of various elements lay typically 10% from the measured ones, and within 25% four times in five, though small ones can be far off."}, "notes": ["The gradients are for atoms at rest. Vzz is the tensor's principal value of largest size. A coupling is the size of eQVzz/h, for the isotope's tabulated quadrupole moment Q (Stone, IAEA, INDC(NDS)-0833, 2021). A site's number counts its element's sites in the structure's order.", "The remaining notes are on the crystal's structure and ground state.", "The gap of a halide in r²SCAN+rVV10 is typically 25 to 35% too narrow, by our tests."], "caution": "Some of these results are doubtful; see the notes after them.", "structure": {"cell": {"a": 12.689, "b": 11.53, "c": 6.79, "beta": 100.57}, "sites": [["Mg", "4e", 0, 0.1042, 0.25], ["Zn", "8f", 0.1868, 0.4169, 0.3184], ["Br", "8f", 0.115, 0.0793, 0.6227], ["Br", "8f", 0.128, 0.2489, 0.1229], ["Br", "8f", 0.1239, 0.4117, 0.6303]], "relaxed_in": "r²SCAN+rVV10", "starting_structure": "a calculated one from the Alexandria database"}, "values": {"sites": {"Mg": {"Vzz_1e21_V_per_m2": -0.28, "asymmetry": 0.94, "isotope": "25Mg", "quadrupole_coupling_size_MHz": 1.34, "highest_NQR_line_MHz": 0.359}, "Zn": {"Vzz_1e21_V_per_m2": 2.14, "asymmetry": 0.18, "isotope": "67Zn", "quadrupole_coupling_size_MHz": 6.3, "highest_NQR_line_MHz": 1.88}, "Br1": {"Vzz_1e21_V_per_m2": 19.4, "asymmetry": 0.96, "Vzz_axis": "towards a neighbouring Zn", "isotope": "79Br", "quadrupole_coupling_size_MHz": 145, "highest_NQR_line_MHz": 82.9}, "Br2": {"Vzz_1e21_V_per_m2": 26.4, "asymmetry": 0.65, "Vzz_axis": "at 13° to its shortest bond (to Zn)", "isotope": "79Br", "quadrupole_coupling_size_MHz": 197, "highest_NQR_line_MHz": 105}, "Br3": {"Vzz_1e21_V_per_m2": -28.1, "asymmetry": 0.71, "Vzz_axis": "at 89° to its shortest bond (to Zn)", "isotope": "79Br", "quadrupole_coupling_size_MHz": 210, "highest_NQR_line_MHz": 113}}}, "ground_state": {"method": "r²SCAN+rVV10", "program": "dft", "energy_above_hull_meV_per_atom": 34, "magnetic_order": "none"}, "notes_on_the_results": {"notes": ["By Löwdin's projections, Br1's p orbital along the axis of Vzz holds 1.81 electrons, and the two across it 1.93 each on average; Br2's p orbital along the axis of Vzz holds 1.77 electrons, and the two across it 1.95 each on average; Br3's p orbital along the axis of Vzz holds 1.98 electrons, and the two across it 1.80 each on average. These counts move charge from anions to cations, so they compare only between sites with like neighbours, and to about 0.03 electron. In our tests an imbalance of under 0.2 electron followed the gradient poorly.", "Where the asymmetry is near 1, Vzz's sign and axis say little.", "The remaining notes are on the crystal's structure and ground state.", "The crystal's relaxation moved far from the starting structure."]}, "run_times": {"this_property": ["r²SCAN+rVV10 single point with electric field gradients (18 atoms, 90 k-points): 15 s on 16 vCPUs (Intel Xeon).", "r²SCAN+rVV10 single point (18 atoms, 90 k-points): 17 s on 16 vCPUs (AMD EPYC).", "Together these used 8.5 vCPU-minutes."]}}